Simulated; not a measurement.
{"formula": "HgCd3Te4", "space_group": "P-4m2", "property": "point defect", "of": {"defect": "interstitial H"}, "method": {"name": "DD-RSH-CAM supercell at one k-point, with the atoms held where r²SCAN+rVV10 left them after a search in PBEsol, and corrected for its size", "program": "VASP 6.6.1, with our DFT code for the band gap and the permittivities, and pydefect 0.10.1 for the correction", "known_error": "Hydrogen's levels were 0.13 eV from measured ones on average in eight semiconductors."}, "notes": ["Charges from +1 to −3 were calculated, in a supercell of 48 atoms whose images lie 10.3 Å apart. There, at one mean-value k-point, away from Γ, VASP relaxed 17 defect structures with PBEsol, and then, with r²SCAN+rVV10, the best at each charge that the defect held. A relaxation stops, often at its first step in the second functional, once it is predicted to gain under 4 meV more in the first or 8 meV in the second, and that gain is counted. One that runs out of steps may have up to 50 meV left. The size correction (after Kumagai and Oba) uses a static permittivity of 12.3 to 13.4 by axis.", "Only its likeliest places were calculated, so a lower one may have been missed. Only the nearest neighbours are listed, so longer bonds may be left out.", "The remaining notes are on the crystal's structure and ground state.", "The ground state's two gaps alone don't show whether spin–orbit coupling has inverted the bands.", "Without spin–orbit coupling, a narrow gap in r²SCAN+rVV10 of a compound of Sb, Te, Hg or Tl can be too wide as well as too narrow.", "With spin–orbit coupling a gap in r²SCAN+rVV10 is usually too narrow, unless the bands are inverted, so it needn't be nearer the real one than the gap without."], "caution": "Some of these results are doubtful; see the notes after them.", "values": {"host_band_gap_eV": 1.44, "stable_charges": [1, -1], "further_charges_may_be_stable": true, "transition_levels": [{"charges": "+1/-1", "above_valence_band_eV": 1.35, "below_conduction_band_eV": 0.09}]}, "structure": {"cell": {"a": 4.611, "c": 13.03}, "sites": [["Hg", "1a", 0, 0, 0], ["Cd", "1d", 0, 0, 0.5], ["Cd", "2f", 0.5, 0.5, 0.2501], ["Te", "2g", 0, 0.5, 0.1256], ["Te", "2g", 0, 0.5, 0.625]], "relaxed_in": "r²SCAN+rVV10", "starting_structure": "a calculated one from the Alexandria database"}, "ground_state": {"method": "r²SCAN+rVV10", "program": "our DFT code", "energy_above_hull_meV_per_atom": 3, "magnetic_order": "none"}, "notes_on_the_results": {"notes": ["VASP then ran DD-RSH-CAM on three of the defect's structures and on the perfect cell, with the atoms held. Those are the states that were stable in r²SCAN or might become so, and the hybrid hasn't tested any other charge. The valence-band top is the perfect cell's highest level, moved by r²SCAN's step from its k-point to the true top, and the gap of 1.4 eV is DD-RSH-CAM's by our DFT code. These values leave out spin–orbit coupling, which narrows the ground state's gap by 0.25 eV. DD-RSH-CAM's share of exact exchange falls from 100% at short range to 11% at long range, which is the inverse of the crystal's electronic permittivity, and is half way between at 0.4 Å.", "As the Fermi level rises through the gap, the defect's charge goes from +1 to −1. (+1/−1) lies 1.35 eV above the valence-band top and 0.09 eV below the conduction-band bottom. It takes more than one electron at once, but there the charge 0 lies 0.09 eV higher by a hydrogen-like estimate, so near that a negative U isn't shown.", "Counting from the valence-band top, the study from r²SCAN+rVV10's energies, in HSE06's gap of 1.1 eV, has (+1/−1) at 1.09 eV. That puts (+1/−1) 0.02 eV below HSE06's conduction-band bottom.", "At a charge of +1, it has 1 Te at 1.67 Å. At a charge of −1, it has 2 Cd at 1.90 to 2.00 Å, and 2 Cd atoms have moved 0.7 to 0.8 Å towards it.", "The level (+1/−1) lies so near the conduction-band bottom that the charge −1 may not be stable."]}, "run_times": {"this_property": ["Our DFT code, r²SCAN DFPT permittivity and Born charges with their ground state (8 atoms, 128 k-points, further k-points of its own for the field's response): 31 s on 16 vCPUs (AMD EPYC).", "Our DFT code, RPA@r²SCAN dielectric matrix at one q-point with its ground state (8 atoms, 4 k-points, 1,156 empty bands, 150 eV screening cutoff): 32 s on 16 vCPUs (AMD EPYC).", "Our DFT code, DD-RSH-CAM single point (8 atoms, 50 k-points): 61 s on 16 vCPUs (AMD EPYC).", "Our DFT code, r²SCAN single point, 2 runs (8 atoms): 8 s (32 k-points) and 12 s (128 k-points) on 4 vCPUs (AMD EPYC).", "Our DFT code, r²SCAN single point with band energies, 3 runs (8 atoms): from 11 s (100 k-points, bands at 3 k-points) to 29 s (100 k-points, bands at 63 k-points) on 4 vCPUs (AMD EPYC), summing to 52 s.", "Our DFT code, HSE06 single point (8 atoms, 50 k-points): 45 s on 16 vCPUs (AMD EPYC).", "Our DFT code, r²SCAN DFPT Γ-point phonons, permittivity and Born charges with their ground state (8 atoms, 128 k-points, further k-points of its own for the field's response): 83 s on 16 vCPUs (AMD EPYC).", "pydefect, finite-size charge corrections, 24 runs: 2 s each on 4 vCPUs (Intel Xeon), summing to 48 s.", "Its runs, timed or not, include those on the perfect crystal, and the semilocal search for the defect's structures."]}}